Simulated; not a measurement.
{"formula": "V2B3", "space_group": "Cmcm", "property": "phonon-limited electrical resistivity", "method": {"name": "Harmonic phonons and their coupling to the electrons by linear response in r²SCAN, without spin–orbit coupling, and then the Boltzmann equation, whose result our own script scales to the converged plasma energy", "program": "dft", "known_error": "In our tests it gave 0.35 to 1.6 times the measured resistivities of 37 compounds, and typically 0.85 times."}, "notes": ["The mesh of phonons stands for a supercell 12 Å wide. The electrons' smearing of 0.4 eV, with which the phonons were calculated, can hide a weak charge-density wave. For the sums over the Fermi surface, the phonons and their coupling were interpolated onto a much denser mesh.", "The resistivity that is given without an axis is the inverse of the conductivity's mean over directions, the mean free path is a mean too, and the plasma energy a root mean square.", "In our tests on 20 superconductors, λ in r²SCAN was typically 1.5 times the value inferred from experiment."], "caution": "Some of these results are doubtful; see the notes after them.", "structure": {"cell": {"a": 3.022, "b": 18.337, "c": 2.97}, "sites": [["V", "4c", 0, 0.0706, 0.25], ["V", "4c", 0, 0.7949, 0.25], ["B", "4c", 0, 0.3823, 0.25], ["B", "4c", 0, 0.4764, 0.25], ["B", "4c", 0, 0.669, 0.25]], "relaxed_in": "r²SCAN", "starting_structure": "a measured one from the Crystallography Open Database"}, "values": {"resistivity_300K_microohm_cm": 13, "resistivity_by_axis_300K_microohm_cm": {"a": 13, "b": 17, "c": 11}, "resistivity_rise_300K_percent_per_K": 0.49, "resistivity_77K_microohm_cm": 0.48, "resistivity_of_8nm_wire_along_best_of_three_axes_300K_microohm_cm": 20, "current_weighted_mean_free_path_300K_nm": 8.7, "drude_lifetime_300K_fs": 18, "electronic_thermal_conductivity_by_wiedemann_franz_300K_W_per_m_K": 56, "plasma_energy_eV": 4.6, "plasma_energy_by_axis_eV": {"a": 4.6, "b": 4.0, "c": 5.1}, "root_mean_square_fermi_speed_1e6_m_per_s": 0.41, "states_of_both_spins_at_fermi_level_per_eV_per_atom": 0.4, "electron_phonon_coupling_lambda": 0.32, "transport_electron_phonon_coupling": 0.33, "phonon_energy_below_which_half_of_the_transport_coupling_lies_meV": 37, "phonon_energy_below_which_half_of_the_resistivity_at_77K_lies_meV": 34}, "ground_state": {"method": "r²SCAN", "program": "dft", "energy_above_hull_meV_per_atom": 2, "magnetic_order": "none"}, "notes_on_the_results": {"notes": ["In μΩ cm, the resistivity is 1207 times the transport coupling, λ_tr, over the square of the plasma energy in eV, times 0.76 for how fully 300 K excites the phonons, and times 0.90 for the rest: the current favours the states that scatter least, and the bands change within kT of the Fermi level. The rise with temperature and the value at 77 K are by Ziman's formula, which at 77 K lay 10 to 80% above the full Boltzmann equation in our tests.", "The wire is a square one along c, the best of three directions at right angles, whose walls scatter every electron diffusely. Wires in other directions may differ: in our two tests on cubic metals, they gave up to 7% more in NiAl, and about twice as much in ReO₃.", "The mean free path isn't scaled to the converged plasma energy, and its convergence with the mesh for the Fermi surface wasn't checked. With an eighth of the points on the mesh for the Fermi surface, the resistivity comes out within 1%, and the wire's differs by 3%. The full mesh's density of states is within 3% of the converged one. The phonons' own mesh wasn't refined. At q = (0, 1, 0), q = (0, 1, 0.5), q = (0.5, 0.5, 0) and q = (0.5, 0.5, 0.5) in the reciprocal axes of the cell that is given, where a distortion would double the primitive cell, the phonons are merely interpolated, so an instability there could be missed."]}, "run_times": {"this_property": ["r²SCAN single point, 2 runs (10 atoms): 5 s (120 k-points) and 17 s (1,056 k-points) on 4 vCPUs (AMD EPYC).", "r²SCAN relaxation (10 atoms, 528 k-points, 4 steps): 8 s on 16 vCPUs (AMD EPYC).", "r²SCAN DFPT electron–phonon coupling with its ground state, Boltzmann resistivity and Eliashberg equations (10 atoms, 540 k-points, 20-point q-mesh, 10,240-point fine k- and q-mesh): 2.7 h on 60 vCPUs (Intel Xeon).", "Together these used 161 vCPU-hours."]}}